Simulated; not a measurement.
{"formula": "ZrI3", "space_group": "Pmmn", "property": "relaxed structure and ground state", "method": {"name": "PBE0", "program": "dft", "in_general": "The crystal is relaxed with density functional theory in a plane-wave PAW code, using PBE0, a hybrid functional with a quarter of exact exchange, with spin. DFT starts from a learned potential's guess (PET-MAD or PET-OMat) where that lies near the starting structure, and from the starting structure too where the guess goes far. A few collinear magnetic orders are tried wherever a moment survives, and the relaxation keeps the starting symmetry unless such an order lowers it. All this is at 0 K, for perfectly ordered crystals, without zero-point energy, spin–orbit coupling, a Hubbard U or long-range dispersion forces. Here r²SCAN relaxes each crystal first and searches its magnetic orders. PBE0 then relaxes it again on a coarser k-mesh, and its energy is corrected to the usual mesh by the change that r²SCAN shows between the two. In HSE06, where we tested it, that leaves an error of about 2 meV per atom in an insulator, and up to 20 in a metal. Where both functionals give a crystal no moments and a gap of over 0.15 eV, and r²SCAN shows that the coarser mesh displaces its structure, that is corrected in the same way.", "caveats": ["Here k is in the reciprocal axes of the conventional cell. PBE0 is meant for wide gaps. In our tests, those that it put under 5 eV were 0.5 eV too wide on average, though ZnO's and AgCl's were a little too narrow.", "Spin–orbit coupling, which is left out, may narrow this gap. In our tests on 207 iodides, pooled over methods from PBE and r²SCAN to hybrids and G₀W₀, it took 0.2 eV off the gap in the median, and up to 0.5.", "An early structure has it in P6₃/mcm. This is the later one, in Pmmn, with Zr in pairs."]}, "values": {"volume_Å3_per_atom": 46.6, "density_g_per_cm3": 4.2, "formation_energy_eV_per_atom": -1.156, "band_gap_eV": 1.87, "least_direct_gap_eV": 1.87, "magnetic_order": "none"}, "structure": {"origin_choice": 2, "cell": {"a": 6.716, "b": 13.821, "c": 8.032}, "sites": [["Zr", "4f", 0.0222, 0.25, 0.2479], ["I", "2a", 0.25, 0.25, 0.9464], ["I", "2b", 0.25, 0.75, 0.4629], ["I", "4e", 0.25, 0.0983, 0.399], ["I", "4e", 0.25, 0.6045, 0.8963]], "relaxed_in": "PBE0", "starting_structure": "a calculated one from the Materials Project", "before_relaxation": {"space_group": "Pmmn", "origin_choice": 2, "cell": {"a": 6.68, "b": 13.194, "c": 7.6}, "sites": [["Zr", "4f", 0.0178, 0.25, 0.2469], ["I", "2a", 0.25, 0.25, 0.9266], ["I", "2b", 0.25, 0.75, 0.4424], ["I", "4e", 0.25, 0.0904, 0.4076], ["I", "4e", 0.25, 0.595, 0.9081]]}}, "notes_on_the_results": {"notes": ["Relaxed ZrI₃: space group Pmmn, 16 atoms in the primitive cell, 46.60 Å³ per atom, 4.20 g/cm³", "Neighbours: Zr has 6 I at 2.86 to 2.96 Å and 2 Zr at 3.06 and 3.66 Å [ZrI₆ octahedron, angles 86 to 94°]. I1 has 2 Zr at 2.86 Å (65° apart). I2 has 2 Zr at 2.96 Å (76° apart). I3 has 2 Zr at 2.87 Å (65° apart). I4 has 2 Zr at 2.95 Å (76° apart).", "The strongest bonds, judged by their lengths, form chains, and the shortest contact between those is I–I at 4.61 Å.", "Formation energy: −1.156 eV per atom, from hcp Zr (space group P6_3/mmc) and solid I₂ (space group Cmce).", "Magnetism: no moments. No lower state with moments came from a search in r²SCAN.", "r²SCAN had relaxed the crystal to 41.76 Å³ per atom.", "Band gap (PBE0): 1.87 eV, direct, at the zone-boundary point k = (0.5, 0.5, 0.5). The conduction bands are as low at Γ, to within 0.01 eV. Spin–orbit coupling, which is left out, may narrow this gap. In our tests on 207 iodides, pooled over methods from PBE and r²SCAN to hybrids and G₀W₀, it took 0.2 eV off the gap in the median, and up to 0.5. On this structure r²SCAN's gap is 0.61 eV, and direct. Here k is in the reciprocal axes of the conventional cell. PBE0 is meant for wide gaps. In our tests, those that it put under 5 eV were 0.5 eV too wide on average, though ZnO's and AgCl's were a little too narrow."]}, "run_times": {"this_calculation": ["The learned potential PET-MAD, first guess at the structure, which DFT may not use (16 atoms): 13 s on 4 vCPUs (AMD EPYC).", "r²SCAN single point, 6 runs (16 atoms): from 9 s (18 k-points, light settings) to 26 s (18 k-points, spin-polarised, light settings) on 4 vCPUs (AMD EPYC), summing to 1.9 min.", "r²SCAN relaxation, 2 runs (16 atoms): 19 s (36 k-points, 6 steps) and 19 s (72 k-points, 2 steps) on 16 vCPUs (AMD EPYC).", "PBE0 relaxation (16 atoms, 18 k-points, 8 steps): 2.3 min on 32 vCPUs (AMD EPYC).", "r²SCAN single point with band energies, 2 runs (16 atoms, 36 k-points): 11 s (bands at 11 k-points) and 28 s (bands at 66 k-points) on 16 vCPUs (AMD EPYC).", "PBE0 single point (16 atoms, 18 k-points): 50 s on 32 vCPUs (AMD EPYC).", "PBE0 single point with band energies (16 atoms, 18 k-points, bands at 2 k-points): 78 s on 32 vCPUs (AMD EPYC).", "Together these used 2.9 vCPU-hours."]}}